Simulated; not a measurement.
{"formula": "C7H6BNO2", "space_group": "P2_1/c", "property": "band gap", "method": {"name": "HSE06, without phonons or spin–orbit coupling, but for the values that name the coupling", "program": "dft", "known_error": "In our tests on crystals of molecules or rare-gas atoms, HSE06's gap was 2 to 4.6 eV narrower than our G₀W₀'s and 3.8 narrower than one measured band gap, though 0.3 above one edge of absorption."}, "notes": ["Coordinates of k are in the reciprocal axes of the conventional cell."], "values": {"band_gap_eV": 4.38, "gap_type": "indirect", "valence_top_at": "Γ", "conduction_bottom_at": "zone-boundary point k = (0.5, 0, 0)", "least_direct_gap_eV": 4.61, "least_direct_gap_at": "Γ", "band_gap_with_spin_orbit_eV": 4.38}, "structure": {"cell": {"a": 3.654, "b": 15.732, "c": 11.299, "beta": 91.46}, "sites": [["C", "4e", -0.0095, 0.2275, 0.1871], ["C", "4e", 0.0353, 0.5966, 0.8416], ["C", "4e", 0.1117, 0.1299, 0.7635], ["C", "4e", 0.1187, 0.2186, 0.7762], ["C", "4e", 0.1572, 0.7392, 0.9171], ["C", "4e", 0.171, 0.6508, 0.9308], ["C", "4e", 0.3202, 0.6152, 0.0367], ["H", "4e", 0.0062, 0.1592, 0.1981], ["H", "4e", 0.0508, 0.5286, 0.8555], ["H", "4e", 0.2329, 0.2456, 0.8573], ["H", "4e", 0.2615, 0.719, 0.4863], ["H", "4e", 0.4003, 0.5308, 0.2672], ["H", "4e", 0.4088, 0.0705, 0.037], ["B", "4e", 0.2724, 0.0722, 0.8657], ["O", "4e", 0.2964, 0.1066, 0.9753], ["O", "4e", 0.3915, 0.5096, 0.3484], ["N", "4e", 0.4387, 0.5856, 0.1233]], "relaxed_in": "r²SCAN+rVV10", "starting_structure": "a measured one from the Crystallography Open Database"}, "ground_state": {"method": "r²SCAN+rVV10", "program": "dft", "energy_above_hull_meV_per_atom": 244, "band_gap_eV": 3.65, "magnetic_order": "none"}, "notes_on_the_results": {"notes": ["Spin–orbit coupling doesn't change the gap in r²SCAN on this structure, and so is taken not to change HSE06's.", "The remaining notes are on the crystal's structure and ground state.", "Its volume ends 8% smaller than in the measured structure from which it began. The calculation leaves out thermal and zero-point expansion."]}, "run_times": {"this_property": ["HSE06 single point with band energies (68 atoms, 10 k-points, bands at 6 k-points): 26 s on 32 vCPUs (Intel Xeon).", "r²SCAN single point, 2 runs (68 atoms): 7 s (16 k-points) and 19 s (60 k-points) on 16 vCPUs.", "r²SCAN single point with band energies, 3 runs (68 atoms, 16 k-points): from 8 s (bands at 15 k-points) to 40 s (bands at 58 k-points) on 16 vCPUs, summing to 72 s.", "r²SCAN+SOC single point with band energies (68 atoms, 16 k-points, with a search for the band edges over many further k-points): 66 s on 16 vCPUs (Intel Xeon).", "Together these used 58 vCPU-minutes.", "Of these, the runs added for a study of the band edges with spin–orbit coupling (methods run: r²SCAN, r²SCAN+SOC) used 44 vCPU-minutes.", "A calculation may also rest on runs that weren't added for it."]}}